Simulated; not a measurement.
{"formula": "Sr3CuGa2", "space_group": "Pnma", "property": "plasma frequency and Fermi velocity", "method": {"name": "r²SCAN", "program": "The DFT code and BoltzTraP2 26.3.1", "known_error": "In our tests on 28 metals, its plasma frequencies missed the measured ones by 13% in the median and were mostly too high, most of all in the magnets Fe and FeSn, at 1.7 and 2.6 times the measured."}, "notes": ["BoltzTraP2 interpolated the bands from 394 irreducible k-points. The sums over the Fermi surface are at 300 K, without spin–orbit coupling. The plasma frequency is Drude's, unscreened. All electrons are taken to have one mean free path λ, which isn't calculated. Correlations that make electrons heavier are left out."], "values": {"plasma_frequency_eV": 2.13, "rms_fermi_velocity_1e5_m_per_s": 2.69, "resistivity_times_mean_free_path_1e-16_ohm_m2": 32.9, "lowest_plasma_frequency_eV": 1.15, "highest_plasma_frequency_eV": 3.28, "resistivity_times_mean_free_path_along_best_axis_1e-16_ohm_m2": 15.4, "resistivity_times_mean_free_path_along_worst_axis_1e-16_ohm_m2": 89.0}, "structure": {"cell": {"a": 12.732, "b": 4.543, "c": 12.653}, "sites": [["Sr", "4c", 0.0647, 0.25, 0.1222], ["Sr", "4c", 0.201, 0.25, 0.8039], ["Sr", "4c", 0.3906, 0.25, 0.0592], ["Cu", "4c", 0.1259, 0.25, 0.3683], ["Ga", "4c", 0.2854, 0.25, 0.4897], ["Ga", "4c", 0.4517, 0.25, 0.8118]], "relaxed_in": "r²SCAN", "starting_structure": "a calculated one from the Alexandria database"}, "ground_state": {"method": "r²SCAN", "program": "dft", "energy_above_hull_meV_per_atom": 71, "magnetic_order": "none"}, "notes_on_the_results": {"notes": ["The plasma frequency is 3.28 eV along b, 1.25 along a and 1.15 along c, with a root mean square of 2.13. On their own k-mesh, these sums have 0.73 states per eV and atom at the Fermi level.", "The resistivity times λ is 15.4 × 10⁻¹⁶ Ω m² along b, 67.0 along a and 89.0 along c, with a harmonic mean of 32.9."]}, "run_times": {"this_property": ["r²SCAN single point with band energies, 7 runs (24 atoms, 84 k-points): from 39 s (bands at 150 k-points) to 3.0 min (bands at 320 k-points) on 16 vCPUs, summing to 11 min.", "BoltzTraP2, band interpolation and Boltzmann transport, 4 runs (24 atoms, 15 bands): from 3 s (28 irreducible k-points) to 6 s (394 irreducible k-points) on 4 vCPUs (AMD EPYC), summing to 15 s.", "Together these used 3.0 vCPU-hours."]}}